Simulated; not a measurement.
{"formula": "Na3AsF6", "space_group": "P2_1/c", "property": "electric field gradients and quadrupole couplings", "method": {"name": "r²SCAN", "program": "dft", "known_error": "In our tests on 74 crystals, 83 quadrupole couplings of various elements lay typically 10% from the measured ones, and within 25% four times in five, though small ones can be far off."}, "notes": ["The gradients are for atoms at rest. Vzz is the tensor's principal value of largest size. A coupling is the size of eQVzz/h, for the isotope's tabulated quadrupole moment Q (Stone, IAEA, INDC(NDS)-0833, 2021). A site's number counts its element's sites in the structure's order.", "The remaining notes are on the crystal's structure and ground state.", "The gap of a halide in r²SCAN is typically 25 to 35% too narrow, by our tests."], "caution": "Some of these results are doubtful; see the notes after them.", "values": {"sites": {"Na1": {"Vzz_1e21_V_per_m2": -0.58, "asymmetry": 0.85, "isotope": "23Na", "quadrupole_coupling_size_MHz": 1.46, "highest_NQR_line_MHz": 0.817}, "Na2": {"Vzz_1e21_V_per_m2": -0.84, "asymmetry": 0.82, "isotope": "23Na", "quadrupole_coupling_size_MHz": 2.12, "highest_NQR_line_MHz": 1.18}, "As": {"Vzz_1e21_V_per_m2": -0.84, "asymmetry": 0.98, "isotope": "75As", "quadrupole_coupling_size_MHz": 6.3, "highest_NQR_line_MHz": 3.62}, "F1": {"Vzz_1e21_V_per_m2": 7.07, "asymmetry": 0.11}, "F2": {"Vzz_1e21_V_per_m2": 7.46, "asymmetry": 0.13}, "F3": {"Vzz_1e21_V_per_m2": 7.14, "asymmetry": 0.17}}}, "structure": {"cell": {"a": 5.561, "b": 5.836, "c": 9.725, "beta": 123.74}, "sites": [["Na", "2a", 0, 0, 0], ["Na", "4e", 0.22, 0.063, 0.7406], ["As", "2d", 0.5, 0, 0.5], ["F", "4e", 0.1411, 0.1808, 0.4421], ["F", "4e", 0.2433, 0.7111, 0.4185], ["F", "4e", 0.3982, 0.07, 0.2652]], "relaxed_in": "r²SCAN", "starting_structure": "a calculated one from the Alexandria database"}, "ground_state": {"method": "r²SCAN", "program": "dft", "energy_above_hull_meV_per_atom": 69, "magnetic_order": "none"}, "notes_on_the_results": {"notes": ["By Löwdin's projections, As's p orbital along the axis of Vzz holds 0.53 electrons, and the two across it 0.52 each on average. These counts move charge from anions to cations, so they compare only between sites with like neighbours, and to about 0.03 electron. In our tests an imbalance of under 0.2 electron followed the gradient poorly.", "Where the asymmetry is near 1, Vzz's sign and axis say little."]}, "run_times": {"this_property": ["r²SCAN single point with electric field gradients (20 atoms, 150 k-points): 10 s on 16 vCPUs (Intel Xeon).", "r²SCAN single point (20 atoms, 150 k-points): 15 s on 16 vCPUs (Intel Xeon).", "Together these used 6.7 vCPU-minutes."]}}